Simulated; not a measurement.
{"molecule": "ZrBr2", "what": "The cross section and rate for the ionisation of zirconium dibromide by electrons, with its polarisability, in the gas", "formula": "Br2Zr", "about": "Each species is calculated as one molecule in vacuum, in its lowest form found. Molecules are chosen to fill series, and some have never been made.", "series": ["The ions of MBr2, in the gas", "The ions of ZrBrX, in the gas", "The ions of ZrX2, in the gas", "The ions of ZrCp₂₋ₙBrₙ, in the gas", "The ions of ZrClₙBr2, in the gas", "The ions of ZrCl₂₋ₙBrₙ, in the gas", "The ions of ZrBrₙ, in the gas"], "method": {"structure": "The lowest form found of the neutral, a triplet, from starts that the learned potential OrbMol-v2 proposed. It was relaxed in ωB97X-D3(BJ), in PySCF.", "cross_section": "The binary-encounter-Bethe (BEB) model of Kim and Rudd (Phys. Rev. A 50, 3954), a formula with no fitted constant, on the binding and kinetic energies of Hartree–Fock orbitals from PySCF 2.15.1. Those are in def2-TZVP. The level with the largest share (99%) of the orbital that ωB97X-D3(BJ)'s ion lacks is moved to ωB97M-V's vertical ionisation energy, as is any that lies above that, and the others keep Hartree–Fock's energies, which are often too deep. The rates depend strongly on those levels, so they're rougher than the peak. It's the total over all the ions that a collision gives, but leaves out excitation followed by autoionisation. Orbitals of like energies are listed together. Atoms beyond Ne have that basis uncontracted, and SBKJC core potentials, after Huo and Kim (Chem. Phys. Lett. 319, 576). Ionisation from those cores is left out.", "on_G₀W₀'s_levels": "The same sum, on ωB97X-D3(BJ)'s orbitals in that basis, with their binding energies from PySCF's G₀W₀ (density-fitted, by analytic continuation), and with no level moved. Each estimates a band of the photoelectron spectrum, without spin–orbit coupling, though beyond about 20 eV a real band often breaks up into satellites. Levels that DFT puts deeper than 40 eV only keep DFT's energies, and are marked so. A level's make-up is Löwdin's, in the free atoms' orbitals. Each spin has levels of its own, which only roughly stand for the ion's multiplets.", "dipole_and_polarisability": "ωB97M-V without its VV10 term, in PySCF, with all electrons in x2c-TZVPPall and diffuse functions. The polarisability is the electronic part alone, from the dipole in small static fields."}, "checks_against_measurements": ["On 1 measured peak cross section of a transition metal's compound, BEB on Hartree–Fock's levels is off by 0.30 Å² (2.0%), but that is too few to judge. BEB on G₀W₀'s levels is off by 9.7%.", "The rates, and the cross sections away from the peak, aren't checked.", "On 23 measured first photoelectron bands of transition metals' compounds (mostly closed shells), G₀W₀ is off by a mean of 0.25 eV (2.6%) and at most 0.7 eV, which passes the limit of 5% that was set beforehand. Their deeper levels aren't checked.", "On 16 measured polarisabilities (of hydrides, halides, three metallocenes and OsO4), ωB97M-V is off by a mean of 0.31 Å³ (3.6%), which passes the limit of 6% that was set beforehand, as do its trends. It had no case like this one, so this counts as unchecked."], "doubts": ["Some of these results are doubtful; see the notes after them."], "vertical_ionisation_energy_eV": {"ωB97M-V": 7.39, "PBE0-D3(BJ)": 7.45, "r²SCAN-D4": 7.49, "B2GP-PLYP-D3(BJ)": 7.43, "CCSD(T)": 7.51}, "Hartree–Fock_orbitals_[binding_eV,kinetic_eV,electrons]": [[8.1, 21.2, 1, "moved to the ionisation energy"], [9.7, 37.2, 1], [11.5, 17.6, 7], [11.7, 17.2, 1], [12.0, 20.3, 2], [13.2, 20.1, 2], [27.4, 14.2, 4], [40.6, 41.8, 2], [41.4, 39.9, 1], [43.1, 40.5, 3], [68.5, 27.8, 1], [70.2, 27.5, 1]], "BEB_cross_section_Å²": {"8 eV": 0.107, "10 eV": 0.477, "12 eV": 1.15, "15 eV": 3.66, "20 eV": 7.05, "30 eV": 10.6, "50 eV": 12.8, "70 eV": 12.8, "100 eV": 12.0, "200 eV": 8.97, "500 eV": 5.05, "1000 eV": 3.01}, "its_peak": {"eV": 60, "Å²": 12.9}, "BEB_rate_coefficient_for_Maxwellian_electrons_m³_per_s": {"kT = 2 eV": {"value": 7.8e-16, "with_the_methods'_highest_and_lowest_ionisation_energies": [7.4e-16, 7.8e-16]}, "kT = 3 eV": {"value": 4.9e-15, "with_the_methods'_highest_and_lowest_ionisation_energies": [4.8e-15, 4.9e-15]}, "kT = 5 eV": {"value": 2.6e-14, "with_the_methods'_highest_and_lowest_ionisation_energies": [2.6e-14, 2.6e-14]}, "kT = 10 eV": {"value": 1.1e-13, "with_the_methods'_highest_and_lowest_ionisation_energies": [1.1e-13, 1.1e-13]}}, "on_G₀W₀'s_levels": {"G₀W₀_levels_[binding_eV,kinetic_eV,electrons,make-up]": [[7.6, 22.1, 1, "49% Zr 5s, 44% Zr 4d"], [8.0, 37.8, 1, "92% Zr 4d"], [11.0, 18.0, 6, "96% Br 4p"], [11.2, 17.6, 2, "86% Br 4p"], [11.4, 20.4, 2, "85% Br 4p"], [12.5, 20.4, 2, "78% Br 4p"], [23.4, 14.6, 3, "93% Br 4s"], [23.7, 13.8, 1, "85% Br 4s"], [37.0, 41.0, 3, "99% Zr 4p"], [38.2, 40.6, 3, "99% Zr 4p"], [61.4, 27.8, 2, "99% Zr 4s", "DFT's"]], "BEB_cross_section_Å²": {"8 eV": 0.065, "10 eV": 0.597, "12 eV": 1.7, "15 eV": 4.54, "20 eV": 8.12, "30 eV": 12.0, "50 eV": 14.2, "70 eV": 14.2, "100 eV": 13.2, "200 eV": 9.8, "500 eV": 5.48, "1000 eV": 3.26}, "its_peak": {"eV": 58, "Å²": 14.3}, "BEB_rate_coefficient_for_Maxwellian_electrons_m³_per_s": {"kT = 2 eV": 9.6e-16, "kT = 3 eV": 6.1e-15, "kT = 5 eV": 3.1e-14, "kT = 10 eV": 1.3e-13}, "agreement": "Its first level, at 7.60 eV, is 3% above ωB97M-V's vertical ionisation energy. Its peak is 11% above that on Hartree–Fock's levels, and its rate at kT = 3 eV is 22% above theirs."}, "in_ωB97M-V": {"dipole_moment_D": 1.68, "mean_polarisability_Å³": 15.8}, "atoms_in_ωB97X-D3(BJ)_Å": "Zr 0.000 0.000 0.000; Br 2.420 0.422 0.434; Br -2.102 0.711 -1.140", "notes_on_the_results": {"doubts": ["The lowest state of ZrBr2⁺ at the neutral's structure differs from the neutral's by more than one electron's orbital, so a spectrum's first strong band may be another's."]}, "run_times": ["ωB97X-D3(BJ) relaxations of a neutral species, with its vibrations, and its single points in four functionals and with spin–orbit coupling, and its ions at that structure, its Hartree–Fock orbitals and its dipole in small fields, in PySCF (3 atoms): 858 s on 4 vCPUs (AMD EPYC).", "ωB97X-D3(BJ) single points of a neutral and its cation, with the neutral's Hartree–Fock orbitals and G0W0 levels, in PySCF (3 atoms): 93 s on 4 vCPUs (Intel Xeon)."]}